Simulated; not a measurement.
{"material": "amorphous Ba₄₀Al₃₅Hf₂₅ oxide", "nominal_atomic_percent": {"Al": 14.43, "Ba": 16.49, "Hf": 10.31, "O": 58.76}, "how_its_cells_were_made": "The learned potential PET-MAD-S 1.6 cooled 6 melts of about 97 atoms (starting temperature 4300 to 4500 K) at 95 to 98 K/ps, with its pressure corrected to DFT's, to 45% of their starting temperature, and then to 300 K in a few ps. VASP, in r²SCAN+rVV10 without spin, then relaxed each glass's atoms and volume at 0 K. Springs kept the hot anions from pairing. So fast a quench leaves more disorder than a real glass has, and the composition may really crystallise or unmix.", "cell": "Number 2 of 6. One cell's values scatter about the glass's.", "atoms_in_the_cell": {"Al": 14, "Ba": 16, "Hf": 10, "O": 57}, "structure": {"method": "A learned potential's quench, last relaxed in r²SCAN+rVV10 by our DFT code.", "cubic_cell_side_angstrom": 11.731, "positions_angstrom": {"Al": [[9.56, 8.85, 1.41], [7.06, 2.06, 10.59], [9.01, 11.47, 6.17], [1.72, 8.81, 9.14], [4.8, 7.79, 9.98], [11.01, 7.76, 10.63], [6.39, 0.87, 5.34], [6.68, 3.31, 1.07], [3.52, 1.2, 5.92], [5.36, 11.32, 3.15], [0.5, 4.88, 9.68], [0.15, 9.66, 3.05], [7.93, 2.31, 7.51], [0.37, 1.81, 10.64]], "Ba": [[3.52, 3.78, 11.5], [1.67, 3.72, 6.86], [1.59, 7.14, 0.85], [9.99, 4.47, 0.63], [5.13, 11.21, 0.04], [6.45, 11.42, 8.48], [1.12, 1.29, 1.99], [10.1, 11.2, 9.73], [4.01, 4.51, 3.89], [9.13, 2.92, 4.3], [7.06, 5.06, 9.32], [4.07, 9.72, 6.89], [6.33, 6.89, 1.43], [6.48, 6.25, 6.08], [8.86, 0.41, 1.51], [0.37, 11.69, 6.17]], "Hf": [[3.39, 6.24, 8.43], [1.04, 7.54, 5.76], [9.16, 8.39, 7.44], [6.99, 9.23, 4.09], [0.39, 4.74, 3.57], [9.73, 7.27, 4.3], [7.92, 8.45, 10.44], [10.01, 5.18, 6.82], [2.81, 10.19, 3.75], [2.36, 0.38, 9.12]], "O": [[5.01, 10.02, 4.34], [6.73, 10.43, 2.43], [8.53, 6.45, 7.67], [4.0, 5.26, 6.91], [9.94, 0.57, 4.98], [1.84, 7.55, 7.74], [8.59, 9.6, 0.14], [5.88, 1.11, 3.71], [3.82, 11.27, 2.3], [1.82, 10.33, 8.28], [4.63, 6.01, 10.24], [7.71, 3.58, 11.26], [8.29, 8.38, 5.5], [11.47, 8.5, 4.35], [11.23, 4.23, 5.4], [8.71, 0.73, 7.63], [8.85, 3.75, 7.49], [7.92, 6.66, 11.14], [7.61, 9.12, 8.51], [0.04, 6.21, 10.65], [10.85, 6.1, 3.0], [11.05, 1.04, 0.07], [10.58, 7.73, 0.6], [2.65, 1.4, 7.48], [8.86, 5.64, 5.0], [0.16, 3.53, 10.73], [7.19, 2.28, 5.94], [2.46, 8.75, 5.18], [6.06, 7.52, 3.95], [8.59, 8.19, 2.8], [5.51, 4.52, 1.59], [5.69, 2.13, 0.06], [11.31, 3.19, 2.67], [5.08, 0.6, 6.45], [9.97, 10.19, 6.99], [2.01, 4.81, 2.29], [5.03, 7.58, 8.22], [8.04, 2.89, 2.05], [0.48, 8.97, 10.32], [0.94, 11.1, 3.66], [3.02, 2.56, 4.95], [10.51, 10.11, 2.13], [9.79, 8.25, 9.47], [2.14, 1.44, 10.94], [2.24, 4.84, 9.32], [3.1, 8.17, 10.03], [1.6, 5.89, 4.96], [10.73, 7.2, 6.34], [1.7, 9.03, 2.42], [7.66, 0.45, 10.77], [5.91, 8.7, 10.95], [2.84, 11.45, 5.31], [6.81, 2.39, 8.89], [11.44, 4.94, 8.15], [4.13, 11.33, 9.5], [0.31, 0.98, 9.08], [7.38, 11.04, 5.49]]}}, "density": {"method": "The volume that VASP's r²SCAN+rVV10 gave after the learned potential's quench.", "known_error": "It was 4% from the measured density (root mean square) in 45 oxide glasses and dense films.", "g_per_cm3": 5.42}, "thermal_conductivity": {"method": "Calculated by the harmonic theory of Allen and Feldman, in r²SCAN+rVV10 without spin, by our plane-wave PAW DFT code. That relaxed the cell's atoms again at its volume, to 0.003 eV/Å, and found its force constants by perturbation theory, at 500 eV and Γ. They were interpolated to 4×4×4 wavevectors, with the long-ranged forces of the Born charges. A mode's diffusivity sums its couplings to the others by the heat flux, and we gave that sum's delta function a Gaussian's standard deviation of 1 meV, which is four spacings of the lower half of the modes. The modes have Bose–Einstein statistics, and the structure is frozen at every temperature. Anharmonicity, the long free paths of sound waves, any electrons' heat and a film's interfaces are left out.", "known_error": "It usually reads low, and it failed its check on films. For about 55 bulk oxide glasses at room temperature, it gave a median 0.8 of the measured value, and 0.65 to 1.1 for eight in ten. About a quarter of those were measured as diffusivities, which we multiplied by our own heat capacities. For 19 oxide and nitride films the median was 0.8 too, but that range was 0.5 to 1.6, and it predicted the changes between one laboratory's films no better than assuming none. In–Zn and In–Ga–Zn oxides read 0.45 to 0.75, and no oxide of Hf or Zr could be checked. Other temperatures are nearly unchecked, and the cold values can be much lower still, as Si₃N₄'s was at 100 K.", "at_300_k_w_per_m_k": 0.518, "along_x_y_and_z_at_300_k_w_per_m_k": [0.536, 0.503, 0.515], "by_temperature_w_per_m_k": {"100 K": 0.309, "150 K": 0.392, "200 K": 0.449, "250 K": 0.489, "300 K": 0.518, "400 K": 0.554, "500 K": 0.574, "600 K": 0.587}}, "dielectric_response": {"method": "Perturbation theory in r²SCAN+rVV10 by our DFT code, on a shifted 2×2×2 mesh, with the ions' part from the harmonic modes at Γ. One soft mode can dominate that part in a cell.", "known_error": "These weren't themselves checked against measurements. In 356 oxide cells both constants were a median 2% above those of a method in VASP, whose static constant erred by about 25% against measured oxides. That one was 1.6 to 1.8 times too high for five of nine films with much La or Zr, and only 0.4 to 0.6 of the four highest measured constants, those of Nb₂O₅, SrTa₂O₆, LaLuO₃ and a bismuth borate.", "electronic_dielectric_constant": 3.22, "static_dielectric_constant": 13.9, "mean_born_charges_e": {"Al": 2.51, "Ba": 2.67, "Hf": 4.27, "O": -2.11}}, "run_times": ["r²SCAN+rVV10 relaxation, perturbation theory with a field and Allen–Feldman sums in our DFT code (97 atoms): 616 s on 16 vCPUs (AMD EPYC)."]}